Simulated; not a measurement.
{"formula": "C8H20BNaO4", "space_group": "P2_12_12", "property": "phonon spectrum", "method": {"name": "harmonic phonons by finite displacements in r²SCAN+rVV10", "program": "Our DFT code for the forces and phonopy 4.13 for the interpolation, with our own scripts for the force constants and sums", "known_error": "In our tests of r²SCAN, 11 of 136 crystals with a measured structure had an imaginary mode, and in 7 crystals whose lowest mode was at 20i to 73i cm⁻¹, VASP's lay within 9 cm⁻¹ of it."}, "notes": ["The force constants are from frozen waves at 8 distinct wavevectors, on a superlattice that is at least 11 Å across.", "The LO–TO splitting is from Born charges and ε∞ found by perturbation theory in our DFT code with r²SCAN.", "The optical frequencies at Γ are without the shift of the longitudinal modes.", "The zone's boundary is listed only where a wave doubles the cell.", "The dispersion's lines are in the reciprocal axes of the conventional cell, and run from Γ up to the wave that doubles the primitive cell. A point with * is interpolated, which is least sure for the lowest branches, and can make a real mode imaginary. At ζ = 0 the longitudinal modes have their shift for that direction. Only the lowest and the highest modes are listed, and … stands for the rest.", "A negative frequency is an imaginary one.", "Wavevectors q are in the reciprocal axes of the conventional cell.", "The remaining notes are on the crystal's structure and ground state.", "The gap in r²SCAN+rVV10 is typically 20 to 30% too narrow, by our tests."], "caution": "Some of these results are doubtful; see the notes after them.", "structure": {"cell": {"a": 7.314, "b": 14.923, "c": 5.731}, "sites": [["Na", "2a", 0, 0, 0.2377], ["H", "4c", 0.0425, 0.3021, 0.0833], ["H", "4c", 0.0773, 0.1865, 0.7308], ["H", "4c", 0.1181, 0.3743, 0.8584], ["H", "4c", 0.0826, 0.6292, 0.5438], ["H", "4c", 0.1166, 0.4533, 0.2463], ["H", "4c", 0.1252, 0.7376, 0.43], ["H", "4c", 0.2378, 0.1953, 0.341], ["H", "4c", 0.2301, 0.8724, 0.6429], ["H", "4c", 0.2683, 0.2927, 0.9747], ["H", "4c", 0.2537, 0.1163, 0.8349], ["B", "2a", 0, 0, 0.7371], ["C", "4c", 0.1596, 0.34, 0.0184], ["C", "4c", 0.1795, 0.1367, 0.6765], ["C", "4c", 0.1899, 0.6772, 0.4989], ["C", "4c", 0.227, 0.4069, 0.1969], ["O", "4c", 0.0923, 0.0617, 0.5759], ["O", "4c", 0.1251, 0.9549, 0.8992]], "relaxed_in": "r²SCAN+rVV10", "starting_structure": "a measured one from the Crystallography Open Database"}, "values": {"has_imaginary_modes": null, "highest_frequency_cm-1": 3106, "optical_frequencies_at_gamma_cm-1": [20, 30, 37, 42, 45, 53, 57, 60, 68, 72, 79, 82, 87, 102, 106, 109, 116, 121, 122, 125, 128, 132, 136, 138, 140, 156, 157, 159, 163, 165, 170, 172, 177, 236, 241, 243, 244, 265, 265, 276, 277, 290, 295, 296, 300, 301, 302, 324, 328, 354, 354, 363, 364, 371, 372, 379, 384, 417, 419, 521, 522, 639, 640, 644, 645, 752, 752, 805, 806, 808, 808, 809, 810, 810, 810, 875, 878, 880, 880, 931, 934, 951, 951, 1009, 1009, 1011, 1018, 1019, 1032, 1080, 1081, 1085, 1107, 1109, 1110, 1114, 1114, 1122, 1124, 1124, 1136, 1159, 1160, 1167, 1168, 1175, 1175, 1178, 1178, 1183, 1183, 1187, 1188, 1290, 1291, 1295, 1297, 1302, 1303, 1304, 1305, 1369, 1370, 1373, 1374, 1377, 1377, 1378, 1378, 1394, 1395, 1395, 1396, 1401, 1401, 1406, 1406, 1463, 1464, 1464, 1464, 1465, 1466, 1473, 1474, 1478, 1479, 1480, 1480, 1484, 1484, 1487, 1487, 1505, 1505, 1506, 1507, 1513, 1515, 1523, 1526, 2949, 2949, 2951, 2951, 2952, 2952, 2954, 2954, 2983, 2983, 2984, 2984, 2986, 2986, 2987, 2988, 3013, 3013, 3013, 3014, 3018, 3018, 3018, 3018, 3087, 3087, 3088, 3088, 3088, 3088, 3089, 3089, 3095, 3096, 3096, 3096, 3104, 3104, 3105, 3105], "highest_longitudinal_frequency_at_gamma_cm-1": 3106, "frequencies_at_zone_boundary_cm-1": {"q = (0, 0, 1/2)": [-12, 21, 35, 42, 42, 55, 58, 59, 61, 61, 70, 70, 77, 77, 97, 97, 101, 103, 106, 112, 118, 120, 128, 128, 134, 140, 148, 150, 155, 160, 162, 162, 168, 169, 183, 184, 237, 243, 244, 246, 262, 272, 278, 284, 288, 288, 293, 294, 296, 297, 321, 322, 339, 340, 357, 357, 367, 371, 374, 375, 434, 435, 522, 524, 641, 642, 644, 644, 751, 752, 804, 805, 807, 807, 812, 813, 813, 815, 876, 877, 879, 880, 933, 935, 951, 951, 1005, 1006, 1011, 1015, 1028, 1028, 1080, 1081, 1085, 1090, 1109, 1109, 1113, 1113, 1122, 1124, 1125, 1126, 1161, 1163, 1167, 1168, 1175, 1176, 1177, 1178, 1179, 1179, 1186, 1187, 1291, 1291, 1295, 1296, 1302, 1302, 1303, 1304, 1369, 1370, 1373, 1374, 1376, 1378, 1379, 1380, 1393, 1395, 1397, 1401, 1402, 1405, 1406, 1409, 1462, 1462, 1463, 1464, 1467, 1467, 1473, 1474, 1477, 1478, 1479, 1479, 1482, 1485, 1485, 1489, 1504, 1505, 1505, 1505, 1512, 1517, 1523, 1527, 2949, 2949, 2951, 2952, 2952, 2953, 2956, 2957, 2983, 2983, 2983, 2983, 2986, 2986, 2988, 2988, 3013, 3013, 3014, 3015, 3018, 3018, 3018, 3018, 3087, 3087, 3087, 3088, 3089, 3089, 3090, 3090, 3095, 3095, 3095, 3095, 3104, 3104, 3105, 3106], "q = (0, 1/2, 0)": [12, 12, 20, 20, 38, 38, 43, 43, 53, 53, 60, 60, 78, 78, 85, 85, 105, 105, 110, 110, 122, 122, 127, 127, 134, 134, 140, 140, 157, 157, 160, 160, 168, 168, 177, 177, 239, 239, 243, 243, 265, 265, 277, 277, 292, 292, 299, 299, 302, 302, 326, 326, 354, 354, 363, 363, 372, 372, 382, 382, 418, 418, 522, 522, 640, 640, 644, 644, 752, 752, 806, 806, 808, 808, 809, 809, 810, 810, 877, 877, 880, 880, 933, 933, 951, 951, 1009, 1009, 1018, 1018, 1032, 1032, 1080, 1080, 1107, 1107, 1109, 1109, 1114, 1114, 1123, 1123, 1135, 1135, 1159, 1159, 1168, 1168, 1175, 1175, 1178, 1178, 1183, 1183, 1187, 1187, 1290, 1290, 1296, 1296, 1302, 1302, 1305, 1305, 1369, 1369, 1374, 1374, 1377, 1377, 1378, 1378, 1394, 1394, 1396, 1396, 1401, 1401, 1406, 1406, 1463, 1463, 1464, 1464, 1465, 1465, 1474, 1474, 1479, 1479, 1480, 1480, 1484, 1484, 1487, 1487, 1505, 1505, 1506, 1506, 1514, 1514, 1525, 1525, 2949, 2949, 2951, 2951, 2952, 2952, 2954, 2954, 2983, 2983, 2984, 2984, 2987, 2987, 2988, 2988, 3013, 3013, 3014, 3014, 3018, 3018, 3018, 3018, 3087, 3087, 3088, 3088, 3088, 3088, 3089, 3089, 3096, 3096, 3096, 3096, 3104, 3104, 3105, 3105], "q = (1/2, 1/2, 1/2)": [17, 17, 37, 37, 50, 50, 52, 52, 57, 57, 71, 71, 85, 85, 101, 101, 103, 103, 106, 106, 117, 117, 131, 131, 134, 134, 142, 142, 158, 158, 159, 159, 167, 167, 187, 187, 235, 235, 250, 250, 270, 270, 280, 280, 286, 286, 295, 295, 300, 300, 323, 323, 336, 336, 356, 356, 369, 369, 375, 375, 435, 435, 522, 522, 641, 641, 644, 644, 752, 752, 807, 807, 807, 807, 811, 811, 813, 813, 877, 877, 879, 879, 935, 935, 951, 951, 1010, 1010, 1012, 1012, 1025, 1025, 1082, 1082, 1090, 1090, 1113, 1113, 1114, 1114, 1124, 1124, 1127, 1127, 1161, 1161, 1165, 1165, 1176, 1176, 1178, 1178, 1180, 1180, 1185, 1185, 1292, 1292, 1292, 1292, 1303, 1303, 1304, 1304, 1372, 1372, 1372, 1372, 1378, 1378, 1378, 1378, 1396, 1396, 1398, 1398, 1404, 1404, 1406, 1406, 1464, 1464, 1465, 1465, 1467, 1467, 1468, 1468, 1476, 1476, 1478, 1478, 1486, 1486, 1488, 1488, 1506, 1506, 1512, 1512, 1516, 1516, 1517, 1517, 2951, 2951, 2951, 2951, 2953, 2953, 2954, 2954, 2983, 2983, 2984, 2984, 2986, 2986, 2988, 2988, 3013, 3013, 3014, 3014, 3018, 3018, 3018, 3018, 3087, 3087, 3087, 3087, 3090, 3090, 3090, 3090, 3096, 3096, 3096, 3096, 3105, 3105, 3105, 3105], "q = (1/2, 0, 1/2)": [25, 25, 39, 39, 44, 44, 49, 49, 57, 57, 72, 72, 86, 86, 96, 96, 103, 103, 110, 110, 120, 120, 126, 126, 136, 136, 143, 143, 156, 156, 161, 161, 167, 167, 187, 187, 235, 235, 249, 249, 270, 270, 279, 279, 286, 286, 296, 296, 300, 300, 324, 324, 336, 336, 356, 356, 369, 369, 375, 375, 435, 435, 522, 522, 641, 641, 644, 644, 752, 752, 807, 807, 807, 807, 811, 811, 813, 813, 877, 877, 879, 879, 935, 935, 951, 951, 1010, 1010, 1012, 1012, 1025, 1025, 1082, 1082, 1089, 1089, 1113, 1113, 1113, 1113, 1125, 1125, 1127, 1127, 1162, 1162, 1165, 1165, 1175, 1175, 1178, 1178, 1180, 1180, 1185, 1185, 1292, 1292, 1293, 1293, 1303, 1303, 1304, 1304, 1372, 1372, 1373, 1373, 1378, 1378, 1378, 1378, 1396, 1396, 1398, 1398, 1404, 1404, 1406, 1406, 1464, 1464, 1465, 1465, 1467, 1467, 1468, 1468, 1476, 1476, 1477, 1477, 1486, 1486, 1488, 1488, 1506, 1506, 1513, 1513, 1515, 1515, 1518, 1518, 2951, 2951, 2952, 2952, 2953, 2953, 2954, 2954, 2983, 2983, 2984, 2984, 2986, 2986, 2988, 2988, 3013, 3013, 3014, 3014, 3018, 3018, 3018, 3018, 3087, 3087, 3087, 3087, 3089, 3089, 3090, 3090, 3095, 3095, 3096, 3096, 3105, 3105, 3105, 3105], "q = (1/2, 1/2, 0)": [26, 26, 34, 34, 42, 42, 56, 56, 60, 60, 60, 60, 73, 73, 76, 76, 104, 104, 108, 108, 115, 115, 132, 132, 134, 134, 148, 148, 150, 150, 162, 162, 167, 167, 172, 172, 230, 230, 246, 246, 272, 272, 281, 281, 286, 286, 298, 298, 305, 305, 319, 319, 360, 360, 364, 364, 366, 366, 383, 383, 418, 418, 523, 523, 641, 641, 643, 643, 750, 750, 803, 803, 806, 806, 811, 811, 811, 811, 877, 877, 881, 881, 934, 934, 951, 951, 1013, 1013, 1022, 1022, 1023, 1023, 1082, 1082, 1097, 1097, 1110, 1110, 1118, 1118, 1124, 1124, 1133, 1133, 1159, 1159, 1169, 1169, 1177, 1177, 1180, 1180, 1183, 1183, 1183, 1183, 1293, 1293, 1294, 1294, 1302, 1302, 1304, 1304, 1371, 1371, 1372, 1372, 1377, 1377, 1378, 1378, 1393, 1393, 1394, 1394, 1404, 1404, 1406, 1406, 1463, 1463, 1464, 1464, 1469, 1469, 1469, 1469, 1478, 1478, 1479, 1479, 1486, 1486, 1486, 1486, 1505, 1505, 1513, 1513, 1515, 1515, 1518, 1518, 2951, 2951, 2951, 2951, 2952, 2952, 2953, 2953, 2983, 2983, 2984, 2984, 2986, 2986, 2988, 2988, 3013, 3013, 3014, 3014, 3018, 3018, 3018, 3018, 3088, 3088, 3088, 3088, 3089, 3089, 3089, 3089, 3096, 3096, 3096, 3096, 3105, 3105, 3105, 3105], "q = (1/2, 0, 0)": [28, 28, 37, 37, 38, 38, 52, 52, 54, 54, 70, 70, 70, 70, 80, 80, 99, 99, 110, 110, 118, 118, 132, 132, 133, 133, 146, 146, 152, 152, 163, 163, 166, 166, 172, 172, 230, 230, 246, 246, 272, 272, 280, 280, 287, 287, 298, 298, 305, 305, 319, 319, 360, 360, 364, 364, 366, 366, 383, 383, 418, 418, 523, 523, 642, 642, 643, 643, 750, 750, 803, 803, 806, 806, 811, 811, 811, 811, 878, 878, 880, 880, 934, 934, 951, 951, 1015, 1015, 1021, 1021, 1023, 1023, 1082, 1082, 1096, 1096, 1111, 1111, 1116, 1116, 1126, 1126, 1131, 1131, 1159, 1159, 1169, 1169, 1177, 1177, 1180, 1180, 1182, 1182, 1183, 1183, 1293, 1293, 1294, 1294, 1302, 1302, 1304, 1304, 1371, 1371, 1372, 1372, 1377, 1377, 1378, 1378, 1393, 1393, 1394, 1394, 1404, 1404, 1406, 1406, 1463, 1463, 1464, 1464, 1469, 1469, 1470, 1470, 1479, 1479, 1479, 1479, 1486, 1486, 1486, 1486, 1505, 1505, 1513, 1513, 1515, 1515, 1518, 1518, 2951, 2951, 2952, 2952, 2952, 2952, 2953, 2953, 2983, 2983, 2984, 2984, 2986, 2986, 2988, 2988, 3013, 3013, 3014, 3014, 3018, 3018, 3018, 3018, 3088, 3088, 3088, 3088, 3088, 3088, 3089, 3089, 3095, 3095, 3096, 3096, 3105, 3105, 3105, 3105], "q = (0, 1/2, 1/2)": [28, 28, 38, 38, 45, 45, 51, 51, 62, 62, 74, 74, 79, 79, 92, 92, 105, 105, 110, 110, 119, 119, 127, 127, 137, 137, 152, 152, 154, 154, 165, 165, 166, 166, 183, 183, 240, 240, 245, 245, 266, 266, 282, 282, 288, 288, 294, 294, 296, 296, 322, 322, 340, 340, 357, 357, 368, 368, 375, 375, 435, 435, 523, 523, 641, 641, 644, 644, 752, 752, 804, 804, 807, 807, 812, 812, 814, 814, 877, 877, 878, 878, 934, 934, 951, 951, 1006, 1006, 1012, 1012, 1028, 1028, 1081, 1081, 1088, 1088, 1110, 1110, 1112, 1112, 1123, 1123, 1125, 1125, 1162, 1162, 1168, 1168, 1175, 1175, 1178, 1178, 1179, 1179, 1187, 1187, 1291, 1291, 1295, 1295, 1302, 1302, 1304, 1304, 1370, 1370, 1374, 1374, 1377, 1377, 1380, 1380, 1394, 1394, 1399, 1399, 1403, 1403, 1408, 1408, 1462, 1462, 1463, 1463, 1467, 1467, 1474, 1474, 1478, 1478, 1479, 1479, 1483, 1483, 1487, 1487, 1504, 1504, 1506, 1506, 1514, 1514, 1525, 1525, 2949, 2949, 2951, 2951, 2952, 2952, 2956, 2956, 2983, 2983, 2983, 2983, 2986, 2986, 2988, 2988, 3013, 3013, 3014, 3014, 3018, 3018, 3018, 3018, 3087, 3087, 3088, 3088, 3089, 3089, 3090, 3090, 3095, 3095, 3095, 3095, 3104, 3104, 3105, 3105]}, "dispersion_cm-1": {"(ζ, 0, 0)": {"ζ = 0": [0, 0, 0, 20, 30, 37, 42, 45, 53, 57, 60, 69, 72, 79, 82, 87, 102, "…", 3096, 3104, 3105, 3105, 3105], "ζ = 1/24*": [-1, 4, 5, 20, 30, 38, 43, 45, 53, 57, 60, 69, 72, 79, 82, "…", 3096, 3104, 3105, 3105, 3105], "ζ = 1/4*": [14, 18, 28, 29, 31, 42, 47, 51, 51, 56, 66, 70, 73, 74, 81, "…", 3096, 3104, 3105, 3105, 3105], "ζ = 1/2": [27, 27, 37, 37, 38, 38, 52, 52, 54, 54, 70, 70, 70, 70, 80, 80, 99, 99, 110, 110, 118, 118, 132, 132, 133, 133, 146, 146, 152, 152, "…", 3089, 3089, 3095, 3095, 3096, 3096, 3105, 3105, 3105, 3105]}, "(0, ζ, 0)": {"ζ = 0": [0, 0, 0, 20, 30, 38, 45, 45, 53, 57, 60, 68, 72, 79, 82, 87, 102, "…", 3096, 3096, 3096, 3096, 3104, 3104, 3105, 3105], "ζ = 1/4*": [6, 10, 17, 20, 30, 36, 46, 49, 52, 53, 59, 65, 76, 79, 83, "…", 3096, 3096, 3104, 3104, 3105, 3105], "ζ = 1/2": [12, 12, 20, 20, 38, 38, 43, 43, 53, 53, 60, 60, 78, 78, 85, 85, 105, 105, 110, 110, 122, 122, 127, 127, 134, 134, 140, 140, 157, 157, "…", 3089, 3089, 3096, 3096, 3096, 3096, 3104, 3104, 3105, 3105]}, "(0, 0, ζ)": {"ζ = 0": [0, 0, 0, 20, 30, 37, 42, 45, 53, 57, 60, 68, 72, 79, 82, 87, 102, "…", 3096, 3104, 3104, 3105, 3106], "ζ = 1/4*": [18, 27, 28, 30, 39, 42, 55, 59, 62, 64, 65, 72, 76, 76, 82, "…", 3096, 3096, 3104, 3104, 3105, 3106], "ζ = 1/2": [-12, 21, 35, 42, 42, 55, 58, 59, 61, 61, 69, 69, 77, 77, 97, 97, "…", 3095, 3095, 3095, 3104, 3104, 3105, 3105]}}, "density_of_states": {"bin_width_cm-1": 200, "percent_of_modes": [18, 12, 2, 3, 8, 15, 10, 14, 0, 0, 0, 0, 0, 0, 8, 12], "percent_imaginary": "<0.1"}, "mean_frequency_cm-1": null, "zero_point_energy_meV_per_atom": null, "vibrational_entropy_J_per_K_mol_atoms": null, "isochoric_heat_capacity_J_per_K_mol_atoms": null}, "ground_state": {"method": "r²SCAN+rVV10", "program": "our DFT code", "energy_above_hull_meV_per_atom": 108, "magnetic_order": "none"}, "notes_on_the_results": {"notes": ["It isn't settled whether any mode is imaginary. The lowest calculated mode is 12i cm⁻¹ at q = (0, 0, 1/2). That mode's stiffness is within the calculation's noise of zero. It has 56% of its kinetic energy on C, 20% on H and 15% on Na. H moves furthest.", "The sums over the modes don't count as values, since they need every mode to be real, which is in doubt. With every imaginary mode taken as a real one of the same size, the sums over the zone give a mean frequency of 1244 cm⁻¹, a zero-point energy of 231.3 meV per atom, and at 298 K an entropy of 10.9 and a heat capacity of 8.7 J/(K·mol of atoms). The lowest gap in the spectrum runs from 187 to 230 cm⁻¹.", "The remaining notes are on the crystal's structure and ground state.", "Its volume ends 7% smaller than in the measured structure from which it began. The calculation leaves out thermal and zero-point expansion."]}, "run_times": {"this_property": ["Our DFT code, r²SCAN+rVV10 single point, 467 runs: from 7 s (68 atoms, 32 k-points) to 90 s (136 atoms, 16 k-points) on 16 vCPUs, summing to 4.6 h.", "Our DFT code, r²SCAN DFPT permittivity and Born charges with their ground state (68 atoms, 18 k-points, further k-points of its own for the field's response): 32 s on 16 vCPUs (Intel Xeon).", "A run, 3 runs: 4 to 22 s each on 4 vCPUs (AMD EPYC), summing to 33 s.", "Together these used 74 vCPU-hours."]}}